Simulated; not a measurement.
{"film": "amorphous In–Zn oxide (In:Zn = 2:1)", "defect": "one N in place of an O", "series": "N atoms in place of O in amorphous In–Zn oxide (In:Zn = 2:1), from site to site", "method": "Plane-wave PAW DFT in our DFT code, at the one k-point (¼, ¼, ¼) and at the film's own fixed lattice. r²SCAN found the structures, with the middle of a smooth cutoff at 330 eV in the searches and then at 540 eV. HSE06, DD-PBE0 and HISS are single points at those structures, at 510 eV. DD-PBE0 has 1/ε∞ = 0.246 of exact exchange, by the film's calculated ε∞, and HISS is a double range-separated hybrid. An even number of electrons was relaxed without spin, and then tested for a lower magnetic state in r²SCAN, but not in the hybrids. \"HSE06, relaxed\" is no single point, but has each structure converged again in HSE06. At each charge DFT relaxed starting structures about the site. Where a first round of those gave a form of the wanted sort, with an even number of electrons, a learned potential proposed more. The lowest form of that sort was taken, which needn't be the lowest in the cell. Where hops were searched, it then settled, step by step, into any lower minimum that it reaches with its charge kept, either over less than 0.2 eV or, if that minimum is no hop away, by a way no higher than its lowest hop. The film wasn't annealed about it. At −1 it's the ion N³⁻ at the chosen O's site, or within 2.5 Å of it. At 0 that N has one hole, and at +1 it's bonded to a neighbouring O, wherever the two then lie. A lone N with two holes, or one that is bonded to several O, wasn't searched. A single hole counts as trapped if two atoms have at least 0.45 of its spin in r²SCAN, by Hirshfeld's moments. r²SCAN tends to spread a hole, and to distort the film too little about it. It may find none where a hybrid would, and the hybrids' single points may bind one too weakly. That, or a missed form, would make the correlation energy U too low. A formation energy has the Fermi level at the same method's conduction edge, counts N from ½N₂ and O from ½O₂ at rest, and has Kumagai and Oba's correction for a charge's images. A level (q/q′) is the Fermi level at which those charges' lowest forms tie. Unless they say otherwise, levels are counted from the same method's conduction edge in the perfect cell, with its atoms at rest, so a positive one is in the band. The valence edge is that cell's highest filled level, and a level under it means that the holes would rather be in the band. Two charges' forms may lie at different places, and what is calculated from both then includes the energy of that move. The edges are from a 2×2×2 mesh through Γ. Electrons that spread over more than a quarter of the atoms are the band's, and give no value. Atoms' charges and spins, lengths and harmonic wavenumbers are r²SCAN's, the last with all but the defect's own atoms held. A free energy adds the ideal gases, those atoms' modes and an O₂'s spin states, less the chosen O's three modes for each O of the film that those atoms include or replace, and no other change in the film's vibrations or edges. To see whether the glass itself had relaxed, each of r²SCAN's forms was undone and relaxed, which can miss a gain. A form one hop away wasn't, and may include one. It's the end of a hop that was recorded, and others may end lower. In, Ga and Zn count as bonded to O, F or N within 2.65, 2.35 and 2.5 Å, and to Cl within 0.35 more. Two anions are bonded within 2.1 Å, or 2.3 with Cl. A metal's count of O leaves out an added O₂. Its bond to O is broken or made if it passes that length by 0.15 Å on both sides. Coordinates are in Å from the middle of the defect's anions, or from the O that has most of a lone hole, as are a form's distances to the chosen site and to other forms. The film's change leaves out any atom that is added or taken out, with its bonds.", "film's_making": "The film is modelled by 8 cubic, periodic and stoichiometric cells of 168 atoms, with no surface and no hydrogen of their own. A learned potential cooled each from a melt, at 30 K/ps from 1,900 to 700 K, at no pressure. Most compositions were cooled more slowly, but those like this one then tend to crystallise. r²SCAN relaxed the cells to zero pressure, though a cube keeps a shear stress of about 1 GPa, and aged them: it put a vacancy (neutral, and +2) or a proton at each O, or a hydride beside each metal atom, relaxed, undid that and relaxed again, and kept any form that was over 0.04 eV lower with no O–O or metal–metal bond. A wider search can still find lower ones. A sputtered or ALD film isn't made so, and its structure may differ.", "known_errors": "At 30 sites of ten such defects in three compositions, r²SCAN's search was repeated with up to twice the starts and other random shakes. Of their 55 forms, 51 kept their energy within 0.05 eV. The other four differed by 0.3 to 0.5 eV (20 to 35% of r²SCAN's mean gap), two each way, so a search can miss a lower form. In cells four times as large, relaxed again in r²SCAN at the lower cutoff and with no new search, 55 formation energies moved by 0.13 eV, and 39 levels by 0.12 (root mean squares; both about 9% of that gap). Those of charged added O, of two holes and of two trapped electrons moved by up to 0.5. At the same structures, 16 r²SCAN levels differed in VASP by 0.04 eV, and 47 formation energies by 0.08 (root mean squares; 3 and 6% of that gap). From each method's conduction edge, 27 two-electron levels of added O, and of N, F or Cl in an O's place, lay on average 0.60 eV higher in r²SCAN than in the RPA with G₀W₀'s edge, and 0.42 higher in HSE06 (20 and 14% of G₀W₀'s gap). DD-PBE0's and HISS's differed from the RPA's by 2 and 4% of it (root mean squares).", "lab_check": "No energy or level of this defect in an amorphous film was compared with a measurement, so those and their trends with composition are unchecked. In crystals, the enthalpies of making Zn₃N₂, GaN and InN from their metals' oxides and N₂, with O₂ given off, were compared with measured ones, at 298 K and with r²SCAN's harmonic modes. HSE06's were 8% too low (0.39 eV for each N; a root mean square), which misses our bar of 0.2 eV, DD-PBE0's 8%, r²SCAN's 6% and HISS's 3%. HSE06's changes between metals were off by 22% of the measured changes, within our bar of 50%. In crystalline ZnO, the (0/−1) level's depth under the conduction edge was compared with a measured optical threshold. HSE06's was 45% too shallow (0.95 eV), which misses our bar of 0.3 eV, r²SCAN's 72%, DD-PBE0's 30% and HISS's 27%, though a threshold can overstate a level's depth. There HSE06 puts most of the neutral form's hole on N, as is observed. The level's change between oxides is unchecked. HSE06's gap of amorphous InGaZnO₄ is 21% under measured ones, and DD-PBE0's and HISS's are 8 to 9% over.", "cell": {"atoms": "In48 Zn24 O96", "side_Å": 13.02, "film's_density_g/cm³": 6.48}, "site": "cell 4, site 144 (In3Zn), an O that was chosen at random, apart from its cell's others", "that_O_in_the_perfect_film": {"its_metals_(and_how_many_O_each_has)": "Zn at 1.98 Å (4 O), In at 2.12 Å (6 O), In at 2.12 Å (5 O), In at 2.59 Å (6 O)", "Bader_charge_e": -1.29, "electron's_potential_energy_over_the_mean_at_O_eV": 0.22, "atoms_within_3.5_Å_of_it_xyz": "O 0.00 0.00 0.00; Zn -1.16 1.58 0.28; In 0.72 -0.01 -1.99; In 1.37 0.03 1.62; In -0.60 -2.51 0.14; O 0.35 -1.95 1.89; O 0.81 -2.19 -1.62; O -0.39 1.96 2.13; O -2.85 0.79 -0.23; O 2.70 0.60 -1.41; O 0.13 2.05 -2.53; O -1.11 -0.58 -3.02; O 2.87 -1.48 0.94; O -0.56 3.41 -0.17; O 2.58 1.80 1.48"}, "cell's_gap_eV": {"r²SCAN": 0.88, "HSE06": 1.9, "DD-PBE0": 2.55, "HISS": 2.79, "HSE06, relaxed": 1.97}, "calculated_static_permittivity_in_the_correction": 14.2, "charges": [{"charge": "+1", "starting_structures": "33", "it_is": "N bonded to an O", "bonds": ["O–N at 1.552 Å"], "its_anions": [{"atom": "O", "its_metals_(and_how_many_O_each_has)": "Zn at 1.86 Å (3 O), In at 2.22 Å (5 O)", "Bader_charge_e": -0.88}, {"atom": "N", "its_metals_(and_how_many_O_each_has)": "In at 2.18 Å (5 O), In at 2.26 Å (5 O), In at 2.35 Å (5 O), Zn at 2.38 Å (3 O)", "Bader_charge_e": -0.9}], "from_the_chosen_site_Å": 1.11, "film's_change": {"furthest_move": "O by 1.23 Å", "move_over_0.5_Å": "2 O", "bonds_broken": "1 In–O and 3 Zn–O", "bonds_made": "1 In–O"}, "atoms_within_3.5_Å_xyz": "O -0.73 0.25 -0.05; N 0.73 -0.25 0.05; Zn -0.12 1.94 0.42; In 0.46 -2.46 0.40; In -1.58 -0.68 -1.89; In 1.78 -0.01 -1.85; In 2.19 0.13 1.86; O -0.68 -2.65 -1.30; O 0.66 1.98 2.27; O 0.10 -0.69 -3.14; O 1.37 -1.89 2.22; O 1.18 2.11 -2.23; O 2.05 -2.17 -1.55", "its_own_atoms'_wavenumbers_cm⁻¹": [722, 562, 511, 422, 263, 241], "highest_filled_Kohn–Sham_level,_where_it's_over_the_valence_edge_and_lies_at_the_defect,_from_the_conduction_edge_eV": {"HSE06": -1.7, "DD-PBE0": -2.35, "HISS": -2.55, "HSE06, relaxed": -1.68}, "formation_energy_eV": {"r²SCAN": 5.29, "HSE06": 5.31, "DD-PBE0": 5.62, "HISS": 5.82, "HSE06, relaxed": 5.36}, "of_which_the_images'_correction_in_r²SCAN_eV": 0.12, "to_add_for_a_free_energy_eV": {"against": "1 bar of N₂ and 0.2 bar of O₂", "100 °C": -0.07}}, {"charge": "0", "starting_structures": "8, of which 1 shared their charge with a band, or had no bond to hold it", "its_anions": [{"atom": "N", "its_metals_(and_how_many_O_each_has)": "Zn at 2.03 Å (3 O), In at 2.19 Å (5 O), In at 2.22 Å (5 O), In at 2.32 Å (5 O)", "Bader_charge_e": -1.24, "spin": 0.59}], "atoms_with_at_least_0.1_of_the_hole's_spin": [{"atom": "N", "its_metals_(and_how_many_O_each_has)": "Zn at 2.03 Å (3 O), In at 2.19 Å (5 O), In at 2.22 Å (5 O), In at 2.32 Å (5 O)", "Bader_charge_e": -1.24, "spin": 0.59, "is_the_defect's_own_atom": true}, {"atom": "O", "its_metals_(and_how_many_O_each_has)": "Zn at 1.92 Å (3 O), In at 2.18 Å (5 O), Zn at 2.24 Å (5 O), In at 2.31 Å (5 O)", "Bader_charge_e": -1.23, "spin": 0.12, "from_the_first_Å": 2.82, "is_the_defect's_own_atom": false}], "from_the_chosen_site_Å": 0.25, "film's_change": {"furthest_move": "O by 0.80 Å", "move_over_0.5_Å": "1 O", "bonds_broken": "2 Zn–O", "bonds_made": "1 In–O"}, "atoms_within_3.5_Å_xyz": "N 0.00 0.00 0.00; Zn -1.01 1.74 0.27; In 0.83 0.16 -2.02; In 1.40 0.20 1.71; In -0.47 -2.26 0.24; O 0.46 -1.81 2.06; O 1.04 -2.00 -1.65; O -2.66 0.89 -0.22; O -0.27 2.06 2.14; O 2.78 0.78 -1.37; O -1.68 -2.44 -1.41; In -2.62 -0.45 -1.94; O 0.23 2.23 -2.47; O 2.96 -1.30 1.00; O -0.91 -0.51 -3.23", "formation_energy_eV": {"r²SCAN": 4.73, "HSE06": 4.85, "DD-PBE0": 4.87, "HISS": 4.96, "HSE06, relaxed": 4.86}}, {"charge": "−1", "starting_structures": "25", "it_is": "a nitride ion", "its_anions": [{"atom": "N", "its_metals_(and_how_many_O_each_has)": "Zn at 1.96 Å (3 O), In at 2.13 Å (5 O), In at 2.15 Å (4 O), In at 2.25 Å (5 O)", "Bader_charge_e": -1.53}], "from_the_chosen_site_Å": 0.21, "film's_change": {"furthest_move": "O by 0.82 Å", "move_over_0.5_Å": "1 O", "bonds_broken": "2 Zn–O", "bonds_made": "1 In–O"}, "atoms_within_3.5_Å_xyz": "N 0.00 0.00 0.00; Zn -1.04 1.63 0.30; In 0.82 0.13 -1.96; In 1.40 0.14 1.62; In -0.45 -2.19 0.19; O 0.48 -1.87 2.05; O 1.04 -2.08 -1.73; O -2.81 0.94 -0.26; O -0.33 2.11 2.21; O 2.82 0.77 -1.41; In -2.63 -0.45 -1.93; O -1.70 -2.45 -1.43; O 0.21 2.21 -2.50; O 2.97 -1.34 0.95; O -0.93 -0.53 -3.23", "its_own_atoms'_wavenumbers_cm⁻¹": [586, 565, 432], "highest_filled_Kohn–Sham_level,_where_it's_over_the_valence_edge_and_lies_at_the_defect,_from_the_conduction_edge_eV": {"r²SCAN": -0.24, "HSE06": -1.14, "DD-PBE0": -1.78, "HISS": -1.89, "HSE06, relaxed": -1.23}, "formation_energy_eV": {"r²SCAN": 4.55, "HSE06": 4.3, "DD-PBE0": 4.03, "HISS": 4.07, "HSE06, relaxed": 4.27}, "of_which_the_images'_correction_in_r²SCAN_eV": 0.08, "to_add_for_a_free_energy_eV": {"against": "1 bar of N₂ and 0.2 bar of O₂", "100 °C": -0.05}}], "between_the_charges'_forms_in_r²SCAN_Å": {"+1 and 0": 1.0, "+1 and −1": 1.0, "0 and −1": 0.0}, "levels_from_the_conduction_edge_eV": {"(+1/−1)": {"r²SCAN": -0.37, "HSE06": -0.51, "DD-PBE0": -0.79, "HISS": -0.87, "HSE06, relaxed": -0.55}, "(+1/0)": {"r²SCAN": -0.56, "HSE06": -0.46, "DD-PBE0": -0.75, "HISS": -0.85, "HSE06, relaxed": -0.5}, "(0/−1)": {"r²SCAN": -0.18, "HSE06": -0.55, "DD-PBE0": -0.84, "HISS": -0.89, "HSE06, relaxed": -0.59}}, "those_levels_over_the_valence_edge_eV": {"(+1/−1)": {"r²SCAN": 0.51, "HSE06": 1.39, "DD-PBE0": 1.75, "HISS": 1.91, "HSE06, relaxed": 1.42}, "(+1/0)": {"r²SCAN": 0.32, "HSE06": 1.44, "DD-PBE0": 1.8, "HISS": 1.93, "HSE06, relaxed": 1.47}, "(0/−1)": {"r²SCAN": 0.71, "HSE06": 1.34, "DD-PBE0": 1.71, "HISS": 1.89, "HSE06, relaxed": 1.38}}, "correlation_energy_U,_the_second_electron's_level_less_the_first's_eV": {"r²SCAN": 0.38, "HSE06": -0.09, "DD-PBE0": -0.09, "HISS": -0.04, "HSE06, relaxed": -0.09}, "stablest_of_these_charges_at_the_conduction_edge,_before_any_hop": {"r²SCAN": "−1", "HSE06": "−1", "DD-PBE0": "−1", "HISS": "−1", "HSE06, relaxed": "−1"}, "those_methods_agree_on_it": true, "formation_energy_of_this_site's_bare_vacancy,_before_any_settling_elsewhere,_by_charge_eV": {"+2": {"r²SCAN": 2.45, "HSE06": 2.7, "DD-PBE0": 3.27, "HISS": 3.73, "HSE06, relaxed": 2.76}, "0": {"r²SCAN": 4.5, "HSE06": 4.29, "DD-PBE0": 4.3, "HISS": 4.78, "HSE06, relaxed": 4.27}}, "energy_of_filling_it_from_½N₂,_with_electrons_at_the_conduction_edge_eV": {"from charge 0 to −1": {"r²SCAN": 0.05, "HSE06": 0.01, "DD-PBE0": -0.27, "HISS": -0.7, "HSE06, relaxed": -0.01}, "from charge +2 to −1": {"r²SCAN": 2.1, "HSE06": 1.61, "DD-PBE0": 0.76, "HISS": 0.34, "HSE06, relaxed": 1.51}}, "notes": ["At charge −1, in r²SCAN, the highest filled level lies over the conduction edge or within 0.3 eV of it, so in a larger cell the band may take its electrons."], "note_on_the_runs": "A run of rough relaxations has up to four, with the time of all and the steps of the longest.", "run_times": ["rough r²SCAN relaxations of a search, in our DFT code, 28 runs (168 atoms): 55 to 1,413 s each on 4 vCPUs (AMD EPYC, Intel Xeon).", "relaxations with a learned potential, and not DFT, 2 runs (168 atoms): 6 to 7 s each on one shared H100.", "r²SCAN relaxation and single point, in our DFT code, 7 runs (168 atoms): 150 to 422 s each on 8 vCPUs (AMD EPYC, AMD EPYC 9755).", "single points in HSE06, DD-PBE0, HISS, with the search for lower states, in our DFT code, 3 runs (168 atoms): 42 to 110 s each on one H100.", "HSE06 relaxation and single point, in our DFT code, 3 runs (168 atoms): 21 to 54 s each on one H100.", "r²SCAN force constants by finite differences, in our DFT code, 3 runs (168 atoms): 212 to 885 s each on 8 vCPUs (AMD EPYC, AMD EPYC 9755).", "the molecule N₂ in each method, with its modes, in our DFT code (2 atoms): 221 s on 8 vCPUs (AMD EPYC 9755).", "the molecule O₂ in each method, in our DFT code (2 atoms): 246 s on 8 vCPUs (AMD EPYC).", "single points in HSE06, DD-PBE0, HISS, with the search for lower states, in our DFT code (168 atoms): 42 s on one H200.", "HSE06 relaxation and single point, in our DFT code (168 atoms): 23 s on one H200.", "single points in r²SCAN, HSE06, DD-PBE0, HISS, with the search for lower states, in our DFT code (168 atoms): 123 s on one H200.", "single points in HSE06, with the search for lower states, in our DFT code (168 atoms): 38 s on one H200."]}